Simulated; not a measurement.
{"formula": "RbMnSn2Br8", "space_group": "P-1", "property": "Bader charges", "method": {"name": "r²SCAN+U+rVV10 (U = 1.7 eV on Mn), with Bader's analysis of the density", "program": "our DFT code", "known_error": "In our tests on over 100 crystals, our DFT code's and VASP's mean charges of an element differed by 0.01 e in the median, and by about 0.3 e at most, in perchlorates, where our DFT code's match a calculation with all the electrons."}, "notes": ["Sites are numbered by element in the order of the structure's list, and are given only where an element's atoms differ by 0.05 e or more.", "A Bader charge is not an oxidation state: in a salt it's usually smaller, and in an alloy it also counts how the atoms share the space.", "Our own script averages the atoms' charges, and gives any maximum of the density on a bond between two like atoms of a non-metal or metalloid to those atoms.", "Electrons between the atoms, as in an electride, count as an atom's unless the density has a maximum there.", "The values leave out spin–orbit coupling.", "The remaining notes are on the crystal's structure and ground state.", "r²SCAN+U+rVV10 can choose the wrong magnetic order, or give one to a crystal that really has none."], "caution": "The crystal's structure or ground state is in some doubt; see the notes after the results.", "values": {"mean_charges_e": {"Rb": 0.87, "Mn": 1.37, "Sn": 1.25, "Br": -0.59}, "charges_of_unlike_sites_e": {"Br1": -0.59, "Br2": -0.61, "Br3": -0.56, "Br4": -0.61}, "mean_basin_volumes_Å3": {"Rb": 29.5, "Mn": 11.7, "Sn": 26.1, "Br": 36.8}}, "structure": {"cell": {"a": 6.746, "b": 7.116, "c": 8.735, "alpha": 82.24, "beta": 70.75, "gamma": 90.67}, "sites": [["Rb", "1a", 0, 0, 0], ["Mn", "1b", 0, 0, 0.5], ["Sn", "2i", 0.4637, 0.3972, 0.2585], ["Br", "2i", 0.1482, 0.2837, 0.5852], ["Br", "2i", 0.2168, 0.7767, 0.6381], ["Br", "2i", 0.2261, 0.5591, 0.059], ["Br", "2i", 0.3484, 0.0533, 0.2118]], "relaxed_in": "r²SCAN+U+rVV10 (U = 1.7 eV on Mn)", "starting_structure": "a calculated one from the Alexandria database"}, "ground_state": {"method": "r²SCAN+U+rVV10", "program": "our DFT code", "energy_above_hull_meV_per_atom": 124, "magnetic_order": "antiferromagnetic", "kind_of_order_is_decided_in_this_method": false}, "notes_on_the_results": {"notes": ["The remaining notes are on the crystal's structure and ground state.", "The magnetic order is undecided, since the lowest states are too close to rank with confidence.", "The ground state's Fermi level lies about 0.3 eV below a gap of about 2.8 eV, with 2 holes between them for every 24 atoms.", "The crystal comes out as a metal with its U, which suits insulators: a U favours moments, and an order of charges or orbitals that would open a gap can be missed."]}, "run_times": {"this_property": ["Our DFT code, r²SCAN+U+rVV10 single point with Bader charges (24 atoms, 120 k-points, spin-polarised): 3.0 min on 16 vCPUs (Intel Xeon)."]}}